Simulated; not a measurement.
{"formula": "NbCoIr2", "space_group": "Cmcm", "property": "magnetic moments under pressure", "method": {"name": "r²SCAN, from cells of slightly less and more volume with the shape and atoms relaxed, at 0 K", "program": "dft", "known_error": "In our tests of r²SCAN on three strongly magnetic metals, the net moment's fall with pressure was within 12% of the measured one in two of them, but three times too small in YFe₂, and in 29 crystals whose d ln m/d ln V was 1 or more, another meta-GGA found no magnetic order in half, and typically differed by a factor of two in the rest."}, "notes": ["The values leave out spin–orbit coupling.", "The remaining notes are on the crystal's structure and ground state.", "r²SCAN puts the magnetic metals Cr, Fe and Co too low in energy beside many of their compounds, so one that has been made can seem unstable, most of all where that element is among its competing phases.", "r²SCAN can give a metal moments that are too large, or that the real one lacks, and can choose the wrong order."], "values": {"log_moment_slope_with_log_volume": 2.77, "hydrostatic_bulk_modulus_GPa": 275}, "structure": {"cell": {"a": 5.484, "b": 9.396, "c": 4.367}, "sites": [["Nb", "4c", 0, 0.1677, 0.25], ["Co", "4c", 0, 0.6634, 0.25], ["Ir", "8g", 0.2416, 0.4145, 0.25]], "relaxed_in": "r²SCAN", "starting_structure": "a calculated one from the Open Quantum Materials Database"}, "ground_state": {"method": "r²SCAN", "program": "dft", "energy_above_hull_meV_per_atom": 7, "magnetic_order": "antiferromagnetic"}, "notes_on_the_results": {"notes": ["With 2% less and more volume (steps of 0.02 in ln V), and the shape and atoms relaxed, in the same magnetic order, the pressure changes by +5.76 and −5.24 GPa, which is a bulk modulus of 275 GPa. Each 1% of volume changes a by 0.36%, b by 0.33% and c by 0.32%.", "The integral of the spin density's size, which is 0.47 μB per atom, changes by −5.75% when squeezed and by +5.33% when stretched, so d ln m/d ln V is 2.77."]}, "run_times": {"this_property": ["r²SCAN relaxation in a fixed cell, 6 runs (16 atoms, 392 k-points, spin-polarised): from 22 s (3 steps) to 87 s (4 steps) on 16 vCPUs, summing to 4.6 min."]}}